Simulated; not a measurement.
{"material": "amorphous Ti₀.₇Ba₀.₃O₁.₄₆N₀.₁₆ on GaN", "family": "amorphous insulators on GaN and silicon carbide", "design": {"channel": "GaN", "host": "Ti", "guest": "Ba", "share": 0.3, "nitrogen": 0.1}, "what": "one cell of amorphous Ti₀.₇Ba₀.₃O₁.₄₆N₀.₁₆", "formula": "Ba11Ti26N6O54", "method": "Quenched from the melt with the learned potential PET-MAD, which also gave the vibrations, and relaxed with its cell in r²SCAN (our DFT code). The gap with vibrations is from one snapshot, so its difference from the gap at rest is noisy. A gap is at Γ. It passes over one filled level for every 20 anions, and up to as many empty ones that are spread over fewer than ten atoms. The optical permittivity is from r²SCAN in VASP.", "check_against_measurements": {"summary": "Barriers for holes were compared with 18 photoemission values from three groups, mostly of simple oxides on GaN. A change of insulator within one group's values was 0.63 eV off, against 1.03 eV for predicting no change, but among the metal oxides alone it was hardly better than predicting no change. Barriers for electrons failed the same check (1.6 eV off, no better than no change), and oxynitrides, the interface's own dipole and the other properties are unchecked.", "properties": {"barrier for holes": {"bar": "missed, with an error in a change of 0.63 eV, where 0.5 was allowed and predicting no change gives 1.03", "least_change_taken_as_resolved": "0.65 eV"}}, "failed": {"barrier for electrons": "an error in a change of 1.63 eV, against a bar of 0.50 and 1.60 for predicting no change"}}, "known_limit": "Against 12 measured cases on GaN and SiC, ten of this method's conduction edges were within about 0.8 eV, as often high as low. MgO's was about 3 eV too low, and that of an oxide of Al and Ti 1.5 eV too high. So a change in the barrier for electrons between insulators was no better than predicting none.", "caveats": ["By our own rule, a cell is partly crystallised if its cations' strongest Bragg peak is over half a perfect crystal's. Glassy ones have 0.15 to 0.4 of it, and some lie between.", "The hybrid's gaps of these glasses can miss those of real films by about 2 eV either way. Silica's is 9.9 eV against a measured 8.9 (Afanas'ev and Stesmans, 2000), and MgO's barriers on GaN are 2.3 eV for holes and 0.1 for electrons, against a measured 1.2 and 2.8 (Supardan and colleagues, 2019)."], "quench_ps": 14.1, "partly_crystallised": false, "gap_ev": {"r2scan": 3.027, "hse06": 4.072, "dielectric_dependent_pbe0": 4.606, "dielectric_dependent_pbe0_with_vibrations": 4.308}, "cations": {"Ba": {"anions_around": 6.545, "median_bond_angstrom": 2.746}, "Ti": {"anions_around": 5.269, "median_bond_angstrom": 1.917}}, "largest_force_left_ev_angstrom": 0.037, "structure_from_learned_potential": {"lattice_angstrom": [[11.496, 0.0, 0.0], [0.0, 11.496, 0.0], [0.0, 0.0, 11.496]], "sites_fractional": [["Ti", 0.2573, 0.9729, 0.5836], ["O", 0.7451, 0.7381, 0.7089], ["Ba", 0.7759, 0.1347, 0.9317], ["O", 0.863, 0.144, 0.5287], ["O", 0.0401, 0.6096, 0.6188], ["O", 0.6282, 0.9207, 0.5543], ["Ba", 0.4543, 0.1614, 0.3629], ["Ba", 0.706, 0.7353, 0.4583], ["Ti", 0.9221, 0.2906, 0.1826], ["Ti", 0.8387, 0.2441, 0.6512], ["Ti", 0.7261, 0.8909, 0.7094], ["Ti", 0.5131, 0.0176, 0.6421], ["Ti", 0.584, 0.2771, 0.6449], ["O", 0.2786, 0.6982, 0.0867], ["O", 0.2168, 0.5494, 0.4677], ["O", 0.6807, 0.1809, 0.3817], ["Ti", 0.7333, 0.0419, 0.4884], ["O", 0.9418, 0.1651, 0.7605], ["Ba", 0.052, 0.2464, 0.4464], ["O", 0.9559, 0.3089, 0.0212], ["O", 0.5268, 0.471, 0.017], ["N", 0.5179, 0.8444, 0.3168], ["O", 0.3187, 0.2782, 0.8635], ["O", 0.3962, 0.0669, 0.9224], ["Ti", 0.013, 0.4806, 0.6998], ["N", 0.6116, 0.0667, 0.1589], ["Ti", 0.6812, 0.3516, 0.4105], ["Ti", 0.8879, 0.461, 0.9954], ["O", 0.7185, 0.2594, 0.7559], ["Ti", 0.6322, 0.9149, 0.2166], ["O", 0.9617, 0.8135, 0.086], ["N", 0.7416, 0.9696, 0.3294], ["O", 0.0887, 0.5248, 0.0327], ["O", 0.58, 0.9431, 0.7674], ["O", 0.1006, 0.0054, 0.4758], ["Ti", 0.6195, 0.3451, 0.0972], ["O", 0.3435, 0.9747, 0.7213], ["O", 0.4486, 0.1751, 0.6963], ["N", 0.3949, 0.9909, 0.5031], ["Ti", 0.0817, 0.6183, 0.4451], ["Ti", 0.7457, 0.122, 0.2469], ["O", 0.822, 0.9409, 0.8182], ["O", 0.1639, 0.0871, 0.8806], ["O", 0.1948, 0.1338, 0.6593], ["Ba", 0.0805, 0.8799, 0.2614], ["O", 0.0655, 0.302, 0.2377], ["O", 0.9078, 0.1284, 0.2183], ["Ba", 0.6607, 0.5778, 0.8423], ["O", 0.5271, 0.3385, 0.4955], ["O", 0.8872, 0.466, 0.1622], ["Ti", 0.1801, 0.5882, 0.1559], ["O", 0.2851, 0.4831, 0.1855], ["O", 0.2561, 0.8193, 0.5525], ["O", 0.8382, 0.6705, 0.2717], ["O", 0.4639, 0.7002, 0.507], ["O", 0.0175, 0.7782, 0.4614], ["O", 0.4652, 0.6789, 0.9191], ["Ti", 0.1731, 0.5334, 0.8946], ["O", 0.8341, 0.3401, 0.3337], ["O", 0.8305, 0.6283, 0.0001], ["O", 0.9545, 0.3555, 0.623], ["N", 0.6299, 0.1289, 0.5917], ["Ti", 0.0766, 0.0827, 0.7544], ["O", 0.9692, 0.5102, 0.4165], ["Ti", 0.4656, 0.0923, 0.0692], ["Ti", 0.8364, 0.731, 0.1212], ["Ti", 0.4513, 0.361, 0.9047], ["O", 0.3189, 0.4858, 0.941], ["Ba", 0.9571, 0.7638, 0.8519], ["Ti", 0.3234, 0.1338, 0.7972], ["O", 0.7086, 0.8229, 0.1109], ["Ba", 0.3258, 0.8553, 0.9084], ["O", 0.443, 0.9134, 0.0972], ["Ba", 0.4337, 0.5178, 0.3543], ["O", 0.9403, 0.5112, 0.8374], ["Ba", 0.194, 0.2714, 0.0611], ["O", 0.8433, 0.9246, 0.5688], ["O", 0.5735, 0.3571, 0.2508], ["Ti", 0.0027, 0.9061, 0.55], ["N", 0.5284, 0.2468, 0.0031], ["O", 0.068, 0.927, 0.6986], ["O", 0.2989, 0.8042, 0.3138], ["O", 0.7487, 0.252, 0.1326], ["O", 0.1802, 0.6761, 0.8441], ["O", 0.4832, 0.6519, 0.1727], ["Ti", 0.8504, 0.5108, 0.3131], ["O", 0.7447, 0.4107, 0.9767], ["O", 0.1046, 0.6503, 0.2793], ["O", 0.7014, 0.5129, 0.3848], ["Ti", 0.4184, 0.5943, 0.0354], ["Ti", 0.4131, 0.7965, 0.2], ["Ba", 0.3064, 0.6206, 0.6533], ["O", 0.1573, 0.4475, 0.7594], ["O", 0.7295, 0.3468, 0.5622], ["O", 0.5213, 0.395, 0.7689], ["O", 0.3561, 0.1423, 0.1625], ["Ti", 0.4014, 0.8289, 0.4421]]}, "structure_after_r2scan": {"lattice_angstrom": [[10.774, 0.315, -0.117], [0.315, 11.764, 0.085], [-0.117, 0.085, 11.671]], "sites_fractional": [["Ti", 0.2528, 0.9706, 0.5938], ["O", 0.7537, 0.7627, 0.7431], ["Ba", 0.7598, 0.1388, 0.9278], ["O", 0.8573, 0.1411, 0.5494], ["O", 0.9922, 0.6198, 0.602], ["O", 0.6392, 0.9256, 0.569], ["Ba", 0.4428, 0.1578, 0.3601], ["Ba", 0.7237, 0.7353, 0.4681], ["Ti", 0.9372, 0.2839, 0.1871], ["Ti", 0.8317, 0.2491, 0.6601], ["Ti", 0.7522, 0.9095, 0.7126], ["Ti", 0.512, 0.0243, 0.6435], ["Ti", 0.5583, 0.2764, 0.631], ["O", 0.2725, 0.7307, 0.0883], ["O", 0.2235, 0.5614, 0.4904], ["O", 0.6813, 0.1833, 0.3754], ["Ti", 0.7346, 0.0448, 0.4895], ["O", 0.9351, 0.1817, 0.7755], ["Ba", 0.0523, 0.2371, 0.4639], ["O", 0.9835, 0.3088, 0.0346], ["O", 0.5288, 0.4705, 0.0089], ["N", 0.5305, 0.8447, 0.3155], ["O", 0.2965, 0.2728, 0.8625], ["O", 0.3933, 0.0668, 0.9218], ["Ti", 0.0042, 0.4898, 0.6837], ["N", 0.6227, 0.0653, 0.1553], ["Ti", 0.6634, 0.3491, 0.407], ["Ti", 0.8996, 0.4546, 0.0004], ["O", 0.6919, 0.2495, 0.7468], ["Ti", 0.6477, 0.9164, 0.2203], ["O", 0.0049, 0.7472, 0.1076], ["N", 0.7555, 0.9741, 0.3363], ["O", 0.0815, 0.5307, 0.0257], ["O", 0.6182, 0.989, 0.7745], ["O", 0.0938, 0.9968, 0.4788], ["Ti", 0.6119, 0.3454, 0.0959], ["O", 0.3582, 0.9728, 0.7241], ["O", 0.4294, 0.1777, 0.6967], ["N", 0.3899, 0.9902, 0.5039], ["Ti", 0.078, 0.6157, 0.4411], ["Ti", 0.7544, 0.1237, 0.2463], ["O", 0.8813, 0.9641, 0.8053], ["O", 0.1446, 0.0507, 0.8837], ["O", 0.1703, 0.1152, 0.6719], ["Ba", 0.0572, 0.9091, 0.2616], ["O", 0.0855, 0.2897, 0.2552], ["O", 0.9273, 0.121, 0.2229], ["Ba", 0.6562, 0.575, 0.842], ["O", 0.4994, 0.3431, 0.4799], ["O", 0.885, 0.455, 0.1649], ["Ti", 0.1602, 0.6265, 0.1376], ["O", 0.2964, 0.5193, 0.148], ["O", 0.2507, 0.821, 0.5502], ["O", 0.8322, 0.6513, 0.2781], ["O", 0.475, 0.7072, 0.5041], ["O", 0.0142, 0.7737, 0.4361], ["O", 0.4499, 0.6723, 0.9118], ["Ti", 0.1541, 0.529, 0.8773], ["O", 0.8385, 0.3299, 0.3363], ["O", 0.8212, 0.6183, 0.0048], ["O", 0.9441, 0.361, 0.6249], ["N", 0.5995, 0.1344, 0.5627], ["Ti", 0.0408, 0.0515, 0.7673], ["O", 0.9829, 0.4919, 0.4135], ["Ti", 0.4628, 0.0868, 0.0667], ["Ti", 0.8476, 0.7038, 0.1319], ["Ti", 0.4345, 0.361, 0.8917], ["O", 0.3126, 0.4808, 0.9271], ["Ba", 0.9588, 0.7602, 0.8716], ["Ti", 0.3032, 0.1322, 0.7972], ["O", 0.7518, 0.8337, 0.1205], ["Ba", 0.3138, 0.8612, 0.9096], ["O", 0.4578, 0.9123, 0.0951], ["Ba", 0.4137, 0.5356, 0.3482], ["O", 0.9588, 0.5106, 0.8359], ["Ba", 0.2234, 0.3122, 0.0842], ["O", 0.861, 0.9206, 0.5714], ["O", 0.5601, 0.3585, 0.2454], ["Ti", 0.0263, 0.8794, 0.5494], ["N", 0.5157, 0.2503, 0.0078], ["O", 0.0909, 0.9034, 0.6973], ["O", 0.2952, 0.8173, 0.3097], ["O", 0.7551, 0.2495, 0.1326], ["O", 0.176, 0.6706, 0.8435], ["O", 0.4944, 0.6593, 0.1627], ["Ti", 0.8496, 0.491, 0.3181], ["O", 0.7565, 0.3999, 0.9633], ["O", 0.1265, 0.6308, 0.2849], ["O", 0.693, 0.5039, 0.388], ["Ti", 0.4136, 0.5942, 0.0392], ["Ti", 0.4178, 0.8021, 0.1965], ["Ba", 0.3321, 0.626, 0.6668], ["O", 0.1653, 0.4678, 0.7271], ["O", 0.7095, 0.3425, 0.5598], ["O", 0.4966, 0.4015, 0.7562], ["O", 0.3468, 0.1296, 0.161], ["Ti", 0.3992, 0.8346, 0.4396]]}, "run_times": ["r²SCAN and HSE06 on the channel's crystal in our DFT code (4 atoms): 11 s on 16 vCPUs (Intel Xeon).", "melt, quench and vibrations of the glass with PET-MAD, 6 runs (97 atoms): 1,449 to 1,665 s each on 4 vCPUs (AMD EPYC).", "r²SCAN relaxation of the glass in our DFT code, 6 runs (97 atoms): 287 to 1,271 s each on 16 vCPUs (Intel Xeon).", "levels of the glass in our DFT code, once with HSE06 and twice with dielectric-dependent PBE0, 6 runs (97 atoms): 453 to 743 s each on 16 vCPUs (Intel Xeon).", "melt and quench of the insulator on the channel with PET-MAD, 10 runs (281 atoms): 1,056 to 3,447 s each on 16 vCPUs (AMD EPYC).", "r²SCAN relaxation of the stack in our DFT code, 10 runs (371 atoms): 430 to 963 s each on 16 vCPUs (Intel Xeon)."]}